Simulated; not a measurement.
{"material": "monolayer MoTe₂ on Ir(110)", "family": "contacts to monolayer semiconductors", "design": {"channel": "MoTe2", "contact": "Ir", "face": "(110)"}, "system": "monolayer MoTe₂ on Ir(110)", "channel": "MoTe₂", "contact": "Ir", "contact_structure": "fcc", "contact_face": "(110)", "method": "One unstrained sheet on a slab of the contact, relaxed in r²SCAN+rVV10 by our DFT code, with 0.1 eV of Gaussian smearing, from a structure that the learned potential PET-MAD had chosen and relaxed. The Fermi level and the electrostatic potential are from r²SCAN+rVV10 single points in our DFT code. The work of separation is from r²SCAN+rVV10 single points on the whole and its two parts, in our DFT code. The free sheet's HSE06 band edges, from our DFT code, with corrections for spin–orbit coupling and the k-mesh from r²SCAN+rVV10 in VASP 6.6.1 (our patched build), are placed by the electrostatic potential at the sheet's innermost atoms. The values are the cells' weighted mean. The sheet can shift the work function even of this contact's underside, so that is taken from a single point on each bare slab, with the contact's atoms left in place, in r²SCAN+rVV10 in our DFT code. The change in the vacuum level is counted from that bare underside too, so it includes any change that the sheet makes by moving the contact's top atoms.", "check_against_measurements": {"summary": "Against published spectra of 18 monolayers on clean conductors (such as those of Bruix et al.), hole barriers were 0.20 eV off (root mean square, and 0.64 at worst), and the change from one channel to another 0.13 eV off, while three monolayer transistors' electron barriers (Xing et al. and Liu et al.) were 0.16 to 0.63 eV under the calculated ones. The change from one contact to another is much less sure: in those spectra it was 0.23 eV off, no better than predicting no change (0.20), and in devices, mostly of thicker flakes that were calculated as one sheet, it was 0.34 eV off against 0.42, a gain that rests on one laboratory's series, with only 5 of 14 large calculated changes measured at half their size or more. One more measured contact gave no result, as its relaxation didn't settle. A later comparison, with one spectrum each of MoSSe, WSSe, PtTe₂, phosphorene, arsenene and PbI₂ (such as that of Sakano et al.), was worse: their hole barriers were 0.38 eV off (0.73 for phosphorene), and a change of channel 0.41 eV, against 0.73 for predicting none. Beyond those, only the dichalcogenides of Mo and W, PtSe₂, InSe and GaSe were compared. The other properties, the metallic compounds and most of the other contacts weren't.", "properties": {"electron barrier": {"bar": "missed, with an error of 0.23 eV in a change of contact in spectra, against 0.20 for predicting no change, though it met the bar in devices and, over all the spectra, for a change of channel", "least_change_taken_as_resolved": "0.45 eV"}, "hole barrier": {"bar": "missed, with an error of 0.23 eV in a change of contact in spectra, against 0.20 for predicting no change, though it met the bar in devices and, over all the spectra, for a change of channel", "least_change_taken_as_resolved": "0.45 eV"}}, "failed": {"a barrier's change between two contacts, against spectra": "an error in a change of 0.23 eV, against a bar of 0.40 and 0.20 for predicting no change, though it beat that against devices"}}, "limits": "This is an ideal, clean and static contact to an undoped sheet, unlike a metal that is evaporated straight onto one. The free sheet's edges are moved rigidly, which leaves out the contact's screening of the gap and the mixing of their states. Barriers read from transistors can be far lower. Only pure Fe, Co and Ni have spin, and no charge density wave is looked for, though a contact's free top layer can relax into one. A thin slab's work function and the change in its vacuum level swing with its thickness, and the sheet can settle differently on each slab. Here the two slabs' changes are 0.06 eV apart (1.1% of the work function).", "caution": "Some of these results are doubtful; see the notes after them.", "definitions": "The electron barrier is the sheet's conduction edge less the Fermi level, and the hole barrier the Fermi level less its valence edge. The spacing is between the two facing planes of atoms. The work of separation parts the two without letting either relax.", "free_sheet": {"structure": "2H", "lattice_A": [3.539, 3.539], "ionisation_energy_eV": 5.079, "electron_affinity_eV": 3.703}, "values": {"electron_barrier_eV": 0.752, "hole_barrier_eV": 0.624, "work_function_of_slab_underside_eV": 5.07, "vacuum_level_change_on_adding_sheet_eV": -0.704, "rigid_work_of_separation_J_per_m2": 1.761, "spacing_between_outer_planes_A": 2.37}, "cells": [{"contact_thickness": "6 planes", "contact_strains": [-0.0009, -0.0299], "area_A2": 140.99, "weight": 0.5, "values": {"electron_barrier_eV": 0.737, "hole_barrier_eV": 0.639, "work_function_of_slab_underside_eV": 5.087, "vacuum_level_change_on_adding_sheet_eV": -0.732, "rigid_work_of_separation_J_per_m2": 1.782, "spacing_between_outer_planes_A": 2.4}, "largest_force_eV_per_A": 0.01, "structure_from_learned_potential": {"cell_A": [[-1.769, 9.194, 0.0], [-14.155, -6.129, 0.0], [0.0, 0.0, 26.763]], "symbols": ["Mo", "Te", "Te", "Mo", "Te", "Te", "Mo", "Te", "Te", "Mo", "Te", "Te", "Mo", "Te", "Te", "Mo", "Te", "Te", "Mo", "Te", "Te", "Mo", "Te", "Te", "Mo", "Te", "Te", "Mo", "Te", "Te", "Mo", "Te", "Te", "Mo", "Te", "Te", "Mo", "Te", "Te", "Ir", "Ir", "Ir", "Ir", "Ir", "Ir", "Ir", "Ir", "Ir", "Ir", "Ir", "Ir", "Ir", "Ir", "Ir", "Ir", "Ir", "Ir", "Ir", "Ir", "Ir", "Ir", "Ir", "Ir", "Ir", "Ir", "Ir", "Ir", "Ir", "Ir", "Ir", "Ir", "Ir", "Ir", "Ir", "Ir", "Ir", "Ir", "Ir", "Ir", "Ir", "Ir", "Ir", "Ir", "Ir", "Ir", "Ir", "Ir", "Ir", "Ir", "Ir", "Ir", "Ir", "Ir", "Ir", "Ir", "Ir", "Ir", "Ir", "Ir", "Ir", "Ir", "Ir", "Ir", "Ir", "Ir", "Ir", "Ir", "Ir", "Ir", "Ir", "Ir", "Ir", "Ir", "Ir", "Ir", "Ir", "Ir", "Ir", "Ir", "Ir", "Ir", "Ir", "Ir"], "positions_A": [[-16.904, 1.343, 17.84], [-16.923, 3.378, 19.646], [-16.901, 3.396, 16.049], [-18.686, 4.447, 17.879], [-18.693, 6.478, 19.656], [-18.677, 6.484, 16.031], [-13.364, 1.346, 17.934], [-13.394, 3.377, 19.726], [-13.341, 3.352, 16.085], [-15.12, 4.382, 17.887], [-15.149, 6.441, 19.687], [-15.083, 6.46, 16.16], [-16.91, 7.487, 17.892], [-16.938, 9.52, 19.672], [-16.868, 9.504, 16.037], [-11.61, 4.413, 17.963], [-11.601, 6.459, 19.757], [-11.612, 6.429, 16.147], [-13.337, 7.493, 17.947], [-13.366, 9.543, 19.746], [-13.325, 9.558, 16.187], [-8.079, 4.517, 17.948], [-8.029, 6.548, 19.729], [-8.08, 6.582, 16.106], [-9.853, 7.498, 17.952], [-9.829, 9.554, 19.738], [-9.897, 9.528, 16.165], [-11.596, 10.611, 17.967], [-11.582, 12.651, 19.763], [-11.593, 12.676, 16.165], [-4.537, 4.43, 17.855], [-4.523, 6.48, 19.639], [-4.534, 6.451, 16.022], [-6.292, 7.562, 17.902], [-6.281, 9.58, 19.683], [-6.324, 9.62, 16.036], [-8.09, 10.564, 17.907], [-8.061, 12.63, 19.683], [-8.142, 12.607, 16.131], [-0.01, 0.008, 13.62], [-0.9, 4.633, 13.637], [-2.394, 1.087, 13.647], [-3.293, 5.7, 13.646], [-4.791, 2.15, 13.646], [-6.312, -1.37, 13.666], [-5.677, 6.777, 13.624], [-7.174, 3.275, 13.643], [-8.7, -0.202, 13.664], [-10.235, -3.676, 13.674], [-9.609, 4.333, 13.673], [-11.143, 0.859, 13.663], [-12.671, -2.619, 13.644], [-13.531, 2.024, 13.657], [-12.192, -4.907, 12.352], [-13.086, -0.315, 12.362], [-0.449, 2.309, 12.359], [-1.326, 6.912, 12.343], [-2.846, 3.396, 12.343], [-4.363, -0.12, 12.343], [-3.73, 7.991, 12.35], [-5.241, 4.476, 12.359], [-6.757, 0.97, 12.361], [-8.277, -2.525, 12.363], [-7.649, 5.569, 12.35], [-9.162, 2.078, 12.357], [-10.678, -1.414, 12.359], [-11.566, 3.18, 12.363], [-10.237, -3.721, 11.007], [-11.122, 0.876, 11.007], [-12.638, -2.627, 11.007], [-13.523, 1.97, 11.007], [-0.885, 4.597, 11.007], [-2.401, 1.094, 11.007], [0.0, 0.0, 11.007], [-3.286, 5.692, 11.007], [-4.803, 2.189, 11.007], [-6.319, -1.313, 11.007], [-5.687, 6.786, 11.007], [-7.204, 3.284, 11.007], [-8.721, -0.219, 11.007], [-9.605, 4.378, 11.007], [-8.278, -2.517, 9.604], [-9.163, 2.08, 9.604], [-10.68, -1.423, 9.604], [-11.564, 3.174, 9.604], [-13.081, -0.328, 9.604], [-0.442, 2.298, 9.604], [-12.196, -4.925, 9.604], [-1.327, 6.896, 9.604], [-2.844, 3.393, 9.604], [-4.36, -0.11, 9.604], [-3.728, 7.99, 9.604], [-5.245, 4.488, 9.604], [-6.762, 0.985, 9.604], [-7.646, 5.582, 9.604], [-6.319, -1.313, 8.22], [-7.204, 3.284, 8.22], [-8.721, -0.219, 8.22], [-9.605, 4.378, 8.22], [-11.122, 0.876, 8.22], [-12.638, -2.627, 8.22], [-10.237, -3.721, 8.22], [-13.523, 1.97, 8.22], [-0.885, 4.597, 8.22], [-2.401, 1.094, 8.22], [-1.769, 9.194, 8.22], [-3.286, 5.692, 8.22], [-4.803, 2.189, 8.22], [-5.687, 6.786, 8.22], [-4.36, -0.11, 7.0], [-5.245, 4.488, 7.0], [-6.762, 0.985, 7.0], [-7.646, 5.582, 7.0], [-9.163, 2.08, 7.0], [-10.68, -1.423, 7.0], [-8.278, -2.517, 7.0], [-11.564, 3.174, 7.0], [-13.081, -0.328, 7.0], [-0.442, 2.298, 7.0], [-12.196, -4.925, 7.0], [-1.327, 6.896, 7.0], [-2.844, 3.393, 7.0], [-3.728, 7.99, 7.0]]}, "structure_after_dft": {"cell_A": [[-1.769, 9.194, 0.0], [-14.155, -6.129, 0.0], [0.0, 0.0, 26.763]], "symbols": ["Mo", "Te", "Te", "Mo", "Te", "Te", "Mo", "Te", "Te", "Mo", "Te", "Te", "Mo", "Te", "Te", "Mo", "Te", "Te", "Mo", "Te", "Te", "Mo", "Te", "Te", "Mo", "Te", "Te", "Mo", "Te", "Te", "Mo", "Te", "Te", "Mo", "Te", "Te", "Mo", "Te", "Te", "Ir", "Ir", "Ir", "Ir", "Ir", "Ir", "Ir", "Ir", "Ir", "Ir", "Ir", "Ir", "Ir", "Ir", "Ir", "Ir", "Ir", "Ir", "Ir", "Ir", "Ir", "Ir", "Ir", "Ir", "Ir", "Ir", "Ir", "Ir", "Ir", "Ir", "Ir", "Ir", "Ir", "Ir", "Ir", "Ir", "Ir", "Ir", "Ir", "Ir", "Ir", "Ir", "Ir", "Ir", "Ir", "Ir", "Ir", "Ir", "Ir", "Ir", "Ir", "Ir", "Ir", "Ir", "Ir", "Ir", "Ir", "Ir", "Ir", "Ir", "Ir", "Ir", "Ir", "Ir", "Ir", "Ir", "Ir", "Ir", "Ir", "Ir", "Ir", "Ir", "Ir", "Ir", "Ir", "Ir", "Ir", "Ir", "Ir", "Ir", "Ir", "Ir", "Ir", "Ir"], "positions_A": [[-16.847, 1.315, 17.766], [-16.918, 3.385, 19.549], [-16.852, 3.398, 16.023], [-18.723, 4.491, 17.806], [-18.674, 6.498, 19.608], [-18.689, 6.515, 15.951], [-13.34, 1.318, 17.896], [-13.375, 3.356, 19.697], [-13.295, 3.32, 16.062], [-15.064, 4.372, 17.835], [-15.131, 6.444, 19.619], [-15.017, 6.458, 16.135], [-16.905, 7.498, 17.814], [-16.918, 9.501, 19.636], [-16.804, 9.496, 15.951], [-11.578, 4.394, 17.938], [-11.578, 6.451, 19.732], [-11.586, 6.402, 16.125], [-13.283, 7.492, 17.91], [-13.33, 9.546, 19.707], [-13.273, 9.574, 16.161], [-8.068, 4.558, 17.918], [-7.997, 6.59, 19.7], [-8.062, 6.644, 16.078], [-9.834, 7.502, 17.924], [-9.805, 9.57, 19.706], [-9.893, 9.528, 16.134], [-11.558, 10.637, 17.934], [-11.549, 12.669, 19.742], [-11.558, 12.714, 16.136], [-4.517, 4.444, 17.799], [-4.5, 6.51, 19.567], [-4.532, 6.489, 15.98], [-6.286, 7.646, 17.858], [-6.268, 9.633, 19.663], [-6.354, 9.689, 15.954], [-8.074, 10.578, 17.866], [-8.038, 12.662, 19.638], [-8.161, 12.644, 16.101], [-0.028, 0.009, 13.626], [-0.918, 4.645, 13.65], [-2.396, 1.085, 13.646], [-3.287, 5.681, 13.655], [-4.768, 2.137, 13.669], [-6.306, -1.374, 13.681], [-5.664, 6.772, 13.64], [-7.161, 3.28, 13.654], [-8.693, -0.186, 13.67], [-10.233, -3.656, 13.684], [-9.616, 4.325, 13.673], [-11.154, 0.847, 13.665], [-12.688, -2.623, 13.651], [-13.547, 2.042, 13.693], [-12.193, -4.911, 12.36], [-13.085, -0.32, 12.363], [-0.447, 2.305, 12.352], [-1.328, 6.911, 12.353], [-2.846, 3.393, 12.354], [-4.36, -0.12, 12.35], [-3.73, 7.982, 12.339], [-5.243, 4.47, 12.35], [-6.758, 0.968, 12.362], [-8.278, -2.528, 12.364], [-7.645, 5.579, 12.36], [-9.16, 2.085, 12.362], [-10.676, -1.414, 12.361], [-11.57, 3.17, 12.366], [-10.237, -3.721, 11.011], [-11.122, 0.876, 11.011], [-12.638, -2.627, 11.011], [-13.523, 1.97, 11.011], [-0.885, 4.597, 11.011], [-2.401, 1.094, 11.011], [0.0, 0.0, 11.011], [-3.286, 5.692, 11.011], [-4.803, 2.189, 11.011], [-6.319, -1.313, 11.011], [-5.687, 6.786, 11.011], [-7.204, 3.284, 11.011], [-8.721, -0.219, 11.011], [-9.605, 4.378, 11.011], [-8.278, -2.517, 9.64], [-9.163, 2.08, 9.64], [-10.68, -1.423, 9.64], [-11.564, 3.174, 9.64], [-13.081, -0.328, 9.64], [-0.442, 2.298, 9.64], [-12.196, -4.925, 9.64], [-1.327, 6.896, 9.64], [-2.844, 3.393, 9.64], [-4.36, -0.11, 9.64], [-3.728, 7.99, 9.64], [-5.245, 4.488, 9.64], [-6.762, 0.985, 9.64], [-7.646, 5.582, 9.64], [-6.319, -1.313, 8.224], [-7.204, 3.284, 8.224], [-8.721, -0.219, 8.224], [-9.605, 4.378, 8.224], [-11.122, 0.876, 8.224], [-12.638, -2.627, 8.224], [-10.237, -3.721, 8.224], [-13.523, 1.97, 8.224], [-0.885, 4.597, 8.224], [-2.401, 1.094, 8.224], [-1.769, 9.194, 8.224], [-3.286, 5.692, 8.224], [-4.803, 2.189, 8.224], [-5.687, 6.786, 8.224], [-4.36, -0.11, 7.033], [-5.245, 4.488, 7.033], [-6.762, 0.985, 7.033], [-7.646, 5.582, 7.033], [-9.163, 2.08, 7.033], [-10.68, -1.423, 7.033], [-8.278, -2.517, 7.033], [-11.564, 3.174, 7.033], [-13.081, -0.328, 7.033], [-0.442, 2.298, 7.033], [-12.196, -4.925, 7.033], [-1.327, 6.896, 7.033], [-2.844, 3.393, 7.033], [-3.728, 7.99, 7.033]]}}, {"contact_thickness": "7 planes", "contact_strains": [-0.0009, -0.0299], "area_A2": 140.99, "weight": 0.5, "values": {"electron_barrier_eV": 0.766, "hole_barrier_eV": 0.61, "work_function_of_slab_underside_eV": 5.052, "vacuum_level_change_on_adding_sheet_eV": -0.675, "rigid_work_of_separation_J_per_m2": 1.74, "spacing_between_outer_planes_A": 2.34}, "largest_force_eV_per_A": 0.031, "structure_from_learned_potential": {"cell_A": [[-1.769, 9.194, 0.0], [-14.155, -6.129, 0.0], [0.0, 0.0, 28.149]], "symbols": ["Mo", "Te", "Te", "Mo", "Te", "Te", "Mo", "Te", "Te", "Mo", "Te", "Te", "Mo", "Te", "Te", "Mo", "Te", "Te", "Mo", "Te", "Te", "Mo", "Te", "Te", "Mo", "Te", "Te", "Mo", "Te", "Te", "Mo", "Te", "Te", "Mo", "Te", "Te", "Mo", "Te", "Te", "Ir", "Ir", "Ir", "Ir", "Ir", "Ir", "Ir", "Ir", "Ir", "Ir", "Ir", "Ir", "Ir", "Ir", "Ir", "Ir", "Ir", "Ir", "Ir", "Ir", "Ir", "Ir", "Ir", "Ir", "Ir", "Ir", "Ir", "Ir", "Ir", "Ir", "Ir", "Ir", "Ir", "Ir", "Ir", "Ir", "Ir", "Ir", "Ir", "Ir", "Ir", "Ir", "Ir", "Ir", "Ir", "Ir", "Ir", "Ir", "Ir", "Ir", "Ir", "Ir", "Ir", "Ir", "Ir", "Ir", "Ir", "Ir", "Ir", "Ir", "Ir", "Ir", "Ir", "Ir", "Ir", "Ir", "Ir", "Ir", "Ir", "Ir", "Ir", "Ir", "Ir", "Ir", "Ir", "Ir", "Ir", "Ir", "Ir", "Ir", "Ir", "Ir", "Ir", "Ir", "Ir", "Ir", "Ir", "Ir", "Ir", "Ir", "Ir", "Ir", "Ir", "Ir", "Ir", "Ir", "Ir", "Ir"], "positions_A": [[-12.718, -2.814, 19.295], [-12.748, -0.778, 21.071], [-12.676, -0.799, 17.44], [-14.484, 0.234, 19.235], [-14.502, 2.269, 21.044], [-14.481, 2.29, 17.45], [-9.148, -2.812, 19.342], [-9.174, -0.761, 21.14], [-9.141, -0.748, 17.579], [-10.942, 0.24, 19.33], [-10.967, 2.272, 21.122], [-10.921, 2.247, 17.482], [-12.698, 3.273, 19.285], [-12.725, 5.332, 21.087], [-12.668, 5.352, 17.559], [-7.408, 0.302, 19.357], [-7.388, 2.343, 21.149], [-7.404, 2.365, 17.554], [-9.187, 3.306, 19.354], [-9.175, 5.35, 21.147], [-9.192, 5.324, 17.539], [-3.895, 0.262, 19.296], [-3.868, 2.325, 21.073], [-3.94, 2.301, 17.514], [-5.654, 3.398, 19.334], [-5.608, 5.428, 21.116], [-5.659, 5.461, 17.49], [-7.427, 6.386, 19.339], [-7.405, 8.442, 21.125], [-7.473, 8.42, 17.555], [-0.341, 0.271, 19.276], [-0.35, 2.305, 21.053], [-0.324, 2.309, 17.435], [-2.114, 3.324, 19.247], [-2.103, 5.37, 21.031], [-2.113, 5.344, 17.413], [-3.874, 6.443, 19.29], [-3.863, 8.464, 21.073], [-3.9, 8.504, 17.434], [0.004, -0.006, 15.037], [-0.887, 4.602, 15.035], [-2.389, 1.064, 15.04], [-3.279, 5.681, 15.014], [-4.781, 2.174, 15.032], [-6.304, -1.308, 15.057], [-5.676, 6.742, 15.057], [-7.202, 3.25, 15.066], [-8.735, -0.228, 15.056], [-10.263, -3.71, 15.036], [-9.608, 4.408, 15.067], [-11.133, 0.917, 15.05], [-12.654, -2.596, 15.027], [-13.53, 1.978, 15.01], [-12.202, -4.914, 13.767], [-13.079, -0.311, 13.747], [-0.444, 2.302, 13.746], [-1.328, 6.896, 13.754], [-2.839, 3.378, 13.766], [-4.355, -0.128, 13.77], [-3.73, 7.979, 13.746], [-5.247, 4.474, 13.754], [-6.761, 0.982, 13.762], [-8.275, -2.509, 13.765], [-7.644, 5.572, 13.772], [-9.164, 2.085, 13.772], [-10.684, -1.408, 13.771], [-11.559, 3.194, 13.757], [-10.237, -3.721, 12.358], [-11.122, 0.876, 12.358], [-12.638, -2.627, 12.358], [-13.523, 1.97, 12.358], [-0.885, 4.597, 12.358], [-2.401, 1.094, 12.358], [0.0, 0.0, 12.358], [-3.286, 5.692, 12.358], [-4.803, 2.189, 12.358], [-6.319, -1.313, 12.358], [-5.687, 6.786, 12.358], [-7.204, 3.284, 12.358], [-8.721, -0.219, 12.358], [-9.605, 4.378, 12.358], [-8.278, -2.517, 11.0], [-9.163, 2.08, 11.0], [-10.68, -1.423, 11.0], [-11.564, 3.174, 11.0], [-13.081, -0.328, 11.0], [-0.442, 2.298, 11.0], [-12.196, -4.925, 11.0], [-1.327, 6.896, 11.0], [-2.844, 3.393, 11.0], [-4.36, -0.11, 11.0], [-3.728, 7.99, 11.0], [-5.245, 4.488, 11.0], [-6.762, 0.985, 11.0], [-7.646, 5.582, 11.0], [-6.319, -1.313, 9.638], [-7.204, 3.284, 9.638], [-8.721, -0.219, 9.638], [-9.605, 4.378, 9.638], [-11.122, 0.876, 9.638], [-12.638, -2.627, 9.638], [-10.237, -3.721, 9.638], [-13.523, 1.97, 9.638], [-0.885, 4.597, 9.638], [-2.401, 1.094, 9.638], [-1.769, 9.194, 9.638], [-3.286, 5.692, 9.638], [-4.803, 2.189, 9.638], [-5.687, 6.786, 9.638], [-4.36, -0.11, 8.234], [-5.245, 4.488, 8.234], [-6.762, 0.985, 8.234], [-7.646, 5.582, 8.234], [-9.163, 2.08, 8.234], [-10.68, -1.423, 8.234], [-8.278, -2.517, 8.234], [-11.564, 3.174, 8.234], [-13.081, -0.328, 8.234], [-0.442, 2.298, 8.234], [-12.196, -4.925, 8.234], [-1.327, 6.896, 8.234], [-2.844, 3.393, 8.234], [-3.728, 7.99, 8.234], [-2.401, 1.094, 7.0], [-3.286, 5.692, 7.0], [-4.803, 2.189, 7.0], [-5.687, 6.786, 7.0], [-7.204, 3.284, 7.0], [-8.721, -0.219, 7.0], [-6.319, -1.313, 7.0], [-9.605, 4.378, 7.0], [-11.122, 0.876, 7.0], [-12.638, -2.627, 7.0], [-10.237, -3.721, 7.0], [-13.523, 1.97, 7.0], [-0.885, 4.597, 7.0], [-1.769, 9.194, 7.0]]}, "structure_after_dft": {"cell_A": [[-1.769, 9.194, 0.0], [-14.155, -6.129, 0.0], [0.0, 0.0, 28.149]], "symbols": ["Mo", "Te", "Te", "Mo", "Te", "Te", "Mo", "Te", "Te", "Mo", "Te", "Te", "Mo", "Te", "Te", "Mo", "Te", "Te", "Mo", "Te", "Te", "Mo", "Te", "Te", "Mo", "Te", "Te", "Mo", "Te", "Te", "Mo", "Te", "Te", "Mo", "Te", "Te", "Mo", "Te", "Te", "Ir", "Ir", "Ir", "Ir", "Ir", "Ir", "Ir", "Ir", "Ir", "Ir", "Ir", "Ir", "Ir", "Ir", "Ir", "Ir", "Ir", "Ir", "Ir", "Ir", "Ir", "Ir", "Ir", "Ir", "Ir", "Ir", "Ir", "Ir", "Ir", "Ir", "Ir", "Ir", "Ir", "Ir", "Ir", "Ir", "Ir", "Ir", "Ir", "Ir", "Ir", "Ir", "Ir", "Ir", "Ir", "Ir", "Ir", "Ir", "Ir", "Ir", "Ir", "Ir", "Ir", "Ir", "Ir", "Ir", "Ir", "Ir", "Ir", "Ir", "Ir", "Ir", "Ir", "Ir", "Ir", "Ir", "Ir", "Ir", "Ir", "Ir", "Ir", "Ir", "Ir", "Ir", "Ir", "Ir", "Ir", "Ir", "Ir", "Ir", "Ir", "Ir", "Ir", "Ir", "Ir", "Ir", "Ir", "Ir", "Ir", "Ir", "Ir", "Ir", "Ir", "Ir", "Ir", "Ir", "Ir", "Ir"], "positions_A": [[-12.094, -2.422, 19.254], [-12.149, -0.424, 21.079], [-12.038, -0.4, 17.376], [-13.854, 0.51, 19.186], [-13.927, 2.594, 20.962], [-13.815, 2.585, 17.488], [-8.546, -2.5, 19.293], [-8.586, -0.416, 21.072], [-8.627, -0.406, 17.578], [-10.394, 0.639, 19.313], [-10.36, 2.634, 21.136], [-10.347, 2.648, 17.325], [-12.046, 3.593, 19.255], [-12.128, 5.672, 21.052], [-12.083, 5.679, 17.56], [-6.823, 0.605, 19.27], [-6.792, 2.686, 21.02], [-6.894, 2.698, 17.526], [-8.67, 3.682, 19.305], [-8.574, 5.698, 21.106], [-8.671, 5.683, 17.384], [-3.327, 0.56, 19.14], [-3.288, 2.605, 20.932], [-3.369, 2.555, 17.293], [-5.033, 3.708, 19.188], [-5.016, 5.74, 20.967], [-5.079, 5.755, 17.358], [-6.876, 6.684, 19.239], [-6.803, 8.752, 21.007], [-6.966, 8.696, 17.406], [0.268, 0.627, 19.146], [0.235, 2.645, 20.957], [0.375, 2.694, 17.383], [-1.539, 3.596, 19.109], [-1.559, 5.655, 20.898], [-1.509, 5.648, 17.338], [-3.294, 6.781, 19.121], [-3.283, 8.791, 20.921], [-3.249, 8.839, 17.287], [-0.01, -0.008, 15.032], [-0.896, 4.604, 15.028], [-2.39, 1.093, 15.101], [-3.284, 5.672, 15.077], [-4.791, 2.171, 15.044], [-6.298, -1.332, 15.094], [-5.665, 6.781, 15.039], [-7.179, 3.261, 15.048], [-8.714, -0.226, 15.051], [-10.251, -3.704, 15.042], [-9.601, 4.368, 15.146], [-11.14, 0.908, 15.144], [-12.667, -2.607, 15.08], [-13.55, 2.004, 15.027], [-12.206, -4.916, 13.767], [-13.076, -0.307, 13.772], [-0.444, 2.317, 13.758], [-1.336, 6.888, 13.751], [-2.845, 3.369, 13.756], [-4.36, -0.136, 13.766], [-3.728, 8.002, 13.746], [-5.236, 4.493, 13.753], [-6.75, 0.987, 13.774], [-8.263, -2.513, 13.793], [-7.651, 5.558, 13.777], [-9.17, 2.07, 13.787], [-10.691, -1.417, 13.788], [-11.554, 3.185, 13.782], [-10.237, -3.721, 12.368], [-11.122, 0.876, 12.368], [-12.638, -2.627, 12.368], [-13.523, 1.97, 12.368], [-0.885, 4.597, 12.368], [-2.401, 1.094, 12.368], [0.0, 0.0, 12.368], [-3.286, 5.692, 12.368], [-4.803, 2.189, 12.368], [-6.319, -1.313, 12.368], [-5.687, 6.786, 12.368], [-7.204, 3.284, 12.368], [-8.721, -0.219, 12.368], [-9.605, 4.378, 12.368], [-8.278, -2.517, 11.026], [-9.163, 2.08, 11.026], [-10.68, -1.423, 11.026], [-11.564, 3.174, 11.026], [-13.081, -0.328, 11.026], [-0.442, 2.298, 11.026], [-12.196, -4.925, 11.026], [-1.327, 6.896, 11.026], [-2.844, 3.393, 11.026], [-4.36, -0.11, 11.026], [-3.728, 7.99, 11.026], [-5.245, 4.488, 11.026], [-6.762, 0.985, 11.026], [-7.646, 5.582, 11.026], [-6.319, -1.313, 9.67], [-7.204, 3.284, 9.67], [-8.721, -0.219, 9.67], [-9.605, 4.378, 9.67], [-11.122, 0.876, 9.67], [-12.638, -2.627, 9.67], [-10.237, -3.721, 9.67], [-13.523, 1.97, 9.67], [-0.885, 4.597, 9.67], [-2.401, 1.094, 9.67], [-1.769, 9.194, 9.67], [-3.286, 5.692, 9.67], [-4.803, 2.189, 9.67], [-5.687, 6.786, 9.67], [-4.36, -0.11, 8.26], [-5.245, 4.488, 8.26], [-6.762, 0.985, 8.26], [-7.646, 5.582, 8.26], [-9.163, 2.08, 8.26], [-10.68, -1.423, 8.26], [-8.278, -2.517, 8.26], [-11.564, 3.174, 8.26], [-13.081, -0.328, 8.26], [-0.442, 2.298, 8.26], [-12.196, -4.925, 8.26], [-1.327, 6.896, 8.26], [-2.844, 3.393, 8.26], [-3.728, 7.99, 8.26], [-2.401, 1.094, 7.043], [-3.286, 5.692, 7.043], [-4.803, 2.189, 7.043], [-5.687, 6.786, 7.043], [-7.204, 3.284, 7.043], [-8.721, -0.219, 7.043], [-6.319, -1.313, 7.043], [-9.605, 4.378, 7.043], [-11.122, 0.876, 7.043], [-12.638, -2.627, 7.043], [-10.237, -3.721, 7.043], [-13.523, 1.97, 7.043], [-0.885, 4.597, 7.043], [-1.769, 9.194, 7.043]]}}], "notes_on_the_results": {"notes": ["the sheet is chemically bound, by over 1 J/m², so mixed states may lie in its gap, and the barriers only say where the free sheet's edges would lie"]}, "run_times": ["starting structure from the learned potential PET-MAD, 2 runs (123 to 137 atoms): 61 to 75 s each on 16 vCPUs (Intel Xeon).", "r²SCAN+rVV10 relaxation in our DFT code, 2 runs (123 to 137 atoms): 827 to 3,271 s each on 60 vCPUs (AMD EPYC).", "r²SCAN+rVV10 single point in our DFT code, 2 runs (123 to 137 atoms): 299 to 324 s each on 60 vCPUs (AMD EPYC).", "r²SCAN+rVV10 single points on the whole and its two parts in our DFT code, 2 runs (123 to 137 atoms): 394 to 458 s each on 60 vCPUs (AMD EPYC).", "single point in r²SCAN+rVV10, in our DFT code, 2 runs (84 to 98 atoms): 175 to 427 s each on 16 vCPUs (AMD EPYC, Intel Xeon)."]}